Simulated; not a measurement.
{"material": "amorphous Al₅₄Ca₄₆ oxide", "family": "silicate glasses and oxynitrides", "design": {"base": "Al", "second": "Ca", "second_percent": 46, "third": null, "third_percent": 0, "fourth": null, "fourth_percent": 0, "nitrogen": 0}, "nominal_atomic_percent": {"Al": 23.79, "Ca": 20.26, "O": 55.95}, "method": "The learned potential PET-MAD-S 1.6 cooled 6 melts of about 101 atoms (starting temperature 3200 to 3900 K) at 71 to 86 K/ps, with its pressure corrected to DFT's, to 45% of their starting temperature, and then to 300 K in a few ps. r²SCAN+rVV10 then relaxed each glass's atoms and volume at 0 K. Springs kept the hot anions from pairing. So fast a quench leaves more disorder than a real glass has, and the composition may really crystallise or unmix. VASP then calculated the cells in r²SCAN+rVV10 at one k-point, without spin. A cell counts as relaxed if no force is over 0.15 eV/Å. A learned potential proposes how the ions follow a strain or a field, and directions in which it slides are pinned. That can leave one cell's modulus a fifth too high. The moduli are Voigt's averages, an upper bound. Neighbours are counted within 1.32 times the cation's usual distance to its three nearest anions, and their means are over the cations. The mean bond length averages each kind of bond's median. The formation energy is from the elements' crystals and molecules, whose runs had their own cutoff and k-meshes, with no correction. The electrons' responses are plain r²SCAN's. The spectrum is of independent electrons on a finer mesh, with the empty bands raised by HSE06's shift. Tauc's line is fitted where α is 30,000 to 200,000 per cm, and no gap is given where it ends well below the cells' lowest transitions. The index is at 633 nm, from ε∞ in a finite field, with that spectrum's dispersion.", "check_against_measurements": {"summary": "Against measurements on dense films and bulk glasses of oxides and oxynitrides, this method's mean error, and its root-mean-square error in a change, were: density 1% low and 5% (45 cases); Young's modulus 18% low and 21% (29 cases); index 1% high and 3% (34 cases); dielectric constant κ 3% low and 37% (76 cases); Tauc gap 13% low and 23% (31 cases, and 1 with no value). Over amorphous materials of all sorts, they were 1% high and 2% for 50 bond lengths, and 1% high and 13% for 53 coordination numbers. No formation energy or thermal conductivity was compared.", "properties": {"density": {"bar": "met", "least_change_taken_as_resolved": "12%"}, "Young's modulus": {"bar": "missed, with an error in a change of 21% (23% among films), against a bar of 11% and 64% for predicting no change", "least_change_taken_as_resolved": "26%"}, "refractive index": {"bar": "missed, with an error in a change of 4.1% among films, against a bar of 3.5% and 19% for predicting no change", "least_change_taken_as_resolved": "7%"}, "dielectric constant κ": {"bar": "missed, with an error in a change of 37% (45% among films), against a bar of 15% and 90% for predicting no change", "least_change_taken_as_resolved": "57%"}, "Tauc gap": {"bar": "missed, with an error in a change of 23%, against a bar of 9% and 39% for predicting no change", "least_change_taken_as_resolved": "26%"}, "mean bond length": {"bar": "missed, with an error in a change of 2.7% among films, against a bar of 2% and 22% for predicting no change", "least_change_taken_as_resolved": "4%"}, "mean coordination number": {"bar": "missed, with an error in a change of 13% (15% among films), against a bar of 10% and 69% for predicting no change", "least_change_taken_as_resolved": "17%"}}}, "density_g_per_cm3": {"mean": 2.964, "standard_error": 0.026, "cells": 6}, "youngs_modulus_gpa": {"mean": 90.732, "standard_error": 3.98, "cells": 6}, "refractive_index": {"mean": 1.707, "standard_error": 0.007, "cells": 4}, "static_dielectric_constant": {"mean": 10.451, "standard_error": 0.371, "cells": 4}, "tauc_gap_ev": {"mean": 5.298, "standard_error": 0.023, "cells": 4}, "mean_coordination": {"mean": 5.011, "standard_error": 0.02, "cells": 6}, "mean_bond_length_angstrom": {"mean": 2.112, "standard_error": 0.003, "cells": 6}, "formation_energy_ev_per_atom": {"mean": -3.262, "standard_error": 0.009, "cells": 6}, "reuss_lower_bound_on_youngs_modulus_gpa": 79.508, "neighbours": {"Al": {"O": {"number": 4.118, "median_distance_angstrom": 1.77}}, "Ca": {"O": {"number": 6.066, "median_distance_angstrom": 2.386}}, "O": {"Al": {"number": 1.754, "median_distance_angstrom": 1.77}, "Ca": {"number": 2.189, "median_distance_angstrom": 2.386}}}, "spectrum": {"note": "Near and below the gap it includes the defect states that so fast a quench leaves.", "photon_energy_ev": [4.3, 4.8, 5.3, 5.8, 6.3, 6.8, 7.3, 7.8, 8.3], "epsilon_2": [0.0, 0.003, 0.043, 0.131, 0.276, 0.528, 0.857, 1.368, 1.955]}, "notes_on_the_results": {"remarks": ["HSE06's highest filled and lowest empty levels at Γ, which may be a defect's, lie 5.13, 4.98, 4.89, 4.40 eV apart in the cells. It puts the six levels on each side of the gap 1.14 eV further apart, on average, than r²SCAN does.", "Tauc's line is fitted to the cells' mean r²SCAN spectrum of independent electrons, raised by that much, where α is 30,000 to 200,000 cm⁻¹. α first reaches 10,000 cm⁻¹ at 5.60 eV and 100,000 cm⁻¹ at 6.90 eV.", "The cells' own indices are 1.703, 1.723, 1.713, 1.689, and those cells' mean density is 2.950 g/cm³."]}, "run_times": ["melt and quench on the learned potential PET-MAD-S 1.6 (with VASP's single points, to correct its pressure), 6 runs (100 to 102 atoms): 4,306 to 7,205 s each on 4 vCPUs (AMD EPYC, Intel Xeon).", "r²SCAN+rVV10 relaxation in VASP, 6 runs (100 to 102 atoms): 306 to 1,449 s each on 16 vCPUs (AMD EPYC).", "r²SCAN response to a field in VASP, 4 runs (100 to 102 atoms): 1,225 to 3,439 s each on 16 vCPUs (AMD EPYC).", "r²SCAN+rVV10 force constants in VASP, 4 runs (100 to 102 atoms): 481 to 810 s each on 16 vCPUs (AMD EPYC, Intel Xeon).", "r²SCAN+rVV10 elastic constants in VASP, 6 runs (100 to 102 atoms): 842 to 1,749 s each on 16 vCPUs (AMD EPYC, Intel Xeon).", "HSE06 levels in VASP, 4 runs (100 to 102 atoms): 135 to 569 s each on 16 vCPUs (AMD EPYC, Intel Xeon).", "r²SCAN optical spectrum in VASP, 4 runs (100 to 102 atoms): 891 to 1,312 s each on 16 vCPUs (AMD EPYC)."]}